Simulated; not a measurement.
{"formula": "TlRu2(P2O7)2", "space_group": "P-1", "property": "electric field gradients and quadrupole couplings", "method": {"name": "r²SCAN", "program": "dft", "known_error": "In our tests on 74 crystals, none a known magnet or with a U, 83 quadrupole couplings lay typically 10% from the measured ones, but small ones can be far off, and in four salts with nearly degenerate d orbitals Fe's Mössbauer splittings were mostly 1.6 to 3 times too large."}, "notes": ["The gradients are for atoms at rest. Vzz is the tensor's principal value of largest size. A coupling is the size of eQVzz/h, for the isotope's tabulated quadrupole moment Q (Stone, IAEA, INDC(NDS)-0833, 2021). A site's number counts its element's sites in the structure's order.", "Spin–orbit coupling is left out, which can move the gradients at and beside Tl. In our tests it moved some heavy elements' by next to nothing, and Bi's in Bi₂Se₃ by over half.", "We haven't compared a gradient at Tl with measurement, so the known error doesn't cover it.", "The gradients are those of the magnetic state, whose order, uneven filling of the orbitals or slight distortion can give a site a gradient or an asymmetry that the structure's symmetry forbids. Where it makes a site's atoms differ, the largest is given. An NQR line leaves out the hyperfine field of that order, which would split it.", "The remaining notes are on the crystal's structure and ground state.", "The ground state's band edges weren't searched for again with spin–orbit coupling, so its gap with that may be too wide. The ground state's two gaps alone don't show whether spin–orbit coupling has inverted the bands.", "The magnetic orders were compared without spin–orbit coupling, which is strong on Ru, and can change which is lowest.", "r²SCAN can choose the wrong magnetic order, or give one to a crystal that really has none."], "caution": "Some of these results are doubtful; see the notes after them.", "structure": {"cell": {"a": 4.814, "b": 7.267, "c": 7.903, "alpha": 91.07, "beta": 92.34, "gamma": 105.42}, "sites": [["Tl", "1a", 0, 0, 0], ["Ru", "1b", 0, 0, 0.5], ["Ru", "1e", 0.5, 0.5, 0], ["P", "2i", 0.0272, 0.618, 0.751], ["P", "2i", 0.383, 0.7553, 0.3098], ["O", "2i", 0.0963, 0.8022, 0.6604], ["O", "2i", 0.1227, 0.3653, 0.0828], ["O", "2i", 0.1898, 0.5485, 0.3609], ["O", "2i", 0.1981, 0.8963, 0.3137], ["O", "2i", 0.3021, 0.5568, 0.7901], ["O", "2i", 0.3647, 0.2028, 0.5633], ["O", "2i", 0.4636, 0.7384, 0.1236]], "relaxed_in": "r²SCAN", "starting_structure": "a guess, made by putting other elements into another crystal's structure, and relaxing or resizing it with learned potentials"}, "values": {"sites": {"Tl": {"Vzz_1e21_V_per_m2": 13.5, "asymmetry": 0.92}, "Ru1": {"Vzz_1e21_V_per_m2": -17.1, "asymmetry": 0.32, "isotope": "101Ru", "quadrupole_coupling_size_MHz": 191, "highest_NQR_line_MHz": 56.1}, "Ru2": {"Vzz_1e21_V_per_m2": -18.8, "asymmetry": 0.66, "isotope": "101Ru", "quadrupole_coupling_size_MHz": 209, "highest_NQR_line_MHz": 58.7}, "P1": {"Vzz_1e21_V_per_m2": 4.4, "asymmetry": 0.67}, "P2": {"Vzz_1e21_V_per_m2": 5.51, "asymmetry": 0.15}, "O1": {"Vzz_1e21_V_per_m2": 11.5, "asymmetry": 0.12, "Vzz_axis": "towards a neighbouring P", "isotope": "17O", "quadrupole_coupling_size_MHz": 7.11, "highest_NQR_line_MHz": 2.13}, "O2": {"Vzz_1e21_V_per_m2": 10.4, "asymmetry": 0.32, "Vzz_axis": "at 18° to its shortest bond (to P)", "isotope": "17O", "quadrupole_coupling_size_MHz": 6.45, "highest_NQR_line_MHz": 1.9}, "O3": {"Vzz_1e21_V_per_m2": 13.9, "asymmetry": 0.42, "Vzz_axis": "at 25° to its shortest bond (to P)", "isotope": "17O", "quadrupole_coupling_size_MHz": 8.58, "highest_NQR_line_MHz": 2.49}, "O4": {"Vzz_1e21_V_per_m2": 10.4, "asymmetry": 0.31, "Vzz_axis": "at 16° to its shortest bond (to P)", "isotope": "17O", "quadrupole_coupling_size_MHz": 6.42, "highest_NQR_line_MHz": 1.89}, "O5": {"Vzz_1e21_V_per_m2": 11.0, "asymmetry": 0.24, "Vzz_axis": "at 19° to its shortest bond (to P)", "isotope": "17O", "quadrupole_coupling_size_MHz": 6.82, "highest_NQR_line_MHz": 2.02}, "O6": {"Vzz_1e21_V_per_m2": 10.9, "asymmetry": 0.18, "Vzz_axis": "at 15° to its shortest bond (to P)", "isotope": "17O", "quadrupole_coupling_size_MHz": 6.75, "highest_NQR_line_MHz": 2.01}, "O7": {"Vzz_1e21_V_per_m2": 10.3, "asymmetry": 0.38, "Vzz_axis": "at 20° to its shortest bond (to P)", "isotope": "17O", "quadrupole_coupling_size_MHz": 6.4, "highest_NQR_line_MHz": 1.87}}}, "ground_state": {"method": "r²SCAN", "program": "dft", "energy_above_hull_meV_per_atom": 0, "magnetic_order": "antiferromagnetic", "kind_of_order_is_decided_in_this_method": false}, "notes_on_the_results": {"notes": ["By Löwdin's projections, O1's p orbital along the axis of Vzz holds 1.52 electrons, and the two across it 1.78 each on average; O3's p orbital along the axis of Vzz holds 1.47 electrons, and the two across it 1.80 each on average; O5's p orbital along the axis of Vzz holds 1.51 electrons, and the two across it 1.77 each on average. These counts move charge from anions to cations, so they compare only between sites with like neighbours, and to about 0.03 electron. In our tests such counts followed large changes of a gradient, but not always those of about 10%.", "Where the asymmetry is near 1, Vzz's sign and axis say little.", "The remaining notes are on the crystal's structure and ground state.", "Without a U, the gap in r²SCAN of a compound with moments on an open d shell can be several times too narrow."]}, "run_times": {"this_property": ["r²SCAN single point with electric field gradients (42 atoms, 180 k-points, spin-polarised): 3.4 min on 16 vCPUs (Intel Xeon).", "r²SCAN single point (42 atoms, 180 k-points, spin-polarised): 4.6 min on 16 vCPUs (Intel Xeon).", "Together these used 2.1 vCPU-hours."]}}